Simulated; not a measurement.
{"case": "N in place of O at the interface of Au(001) on β-Ga₂O₃(100)", "method": "The results below are calculated by density functional theory, and not measured. Each follows the name of its functional. The learned potential PET-MAD relaxed 88 starting structures. From its lowest and displacements of the best, r²SCAN in our DFT code (PAW, 500 eV, Gaussian smearing of 0.1 eV) relaxed 14 to 0.02 eV/Å on a shifted 4×4 k-mesh, and gave the listed sites' values on 8×7. The slab has a dipole correction. Its two ends are held, at the distance that PET-MAD's relaxation or else the clean cell gave, unless r²SCAN's stress across it was over 0.3 GPa and so reset that. HSE06, also in our DFT code, ran on the whole cell at r²SCAN's structures. Its value is its difference from r²SCAN on 4×4, added to r²SCAN's. Taking that on 3×3 instead moves the energies and shifts that are given by up to 0.08 eV. For 1 of HSE06's sites our DFT code warned that a state with a gap or unpaired electrons might lie lower, which wasn't pursued. Band edges are the bulk crystal's in the same functional, placed in the cell by the potential at its atoms. For the lower density, only each region's lowest site, and any undistorted rival of a distorted one, were relaxed again by r²SCAN in a wider cell, with spin where they had it and values on 3×3. The meshes leave a change of under about 0.03 eV between the densities unresolved. A site has spin only where a moment is given. Nothing has spin–orbit coupling.", "check_against_measurements": "Too few measurements were found to check this method on compounds: r²SCAN missed 5 measured shifts of the barrier, all but one by hydrogen at an unknown density, by 0.06 eV (root mean square), against 0.14 eV for guessing no change. At contacts on Si and Ge the same method failed its checks of both segregation energies and shifts. No measurement tested a segregation or partition energy at a contact on a compound, which site is lowest, the barriers themselves, or any value in HSE06 or at the lower density.", "numerical_checks": "In 24 cases at contacts, r²SCAN single points in VASP came within 0.08 eV of our DFT code's for one segregation energy each and any shift, and a finer k-mesh moved those by up to 0.04 eV. A longer search found no lower site for that energy but for a form of Se in Si that only a dense sheet can take. A slab thinner by a fifth moved four dopants' energies at one contact by up to 0.07 eV from the semiconductor's interior and 0.13 eV from the metal's.", "limits": "This is one ordered interface at 0 K, with one dopant atom in each cell. It has no steps, dislocations, vacancies, clusters or second phases, which can dominate a real sample, and nothing tests whether so much of the dopant would dissolve.", "interface": "Calculated figures here are r²SCAN's, unless another method is named. Au (fcc, space group Fm-3m, with a = 4.12 Å before straining) is laid with its (001) face on β-Ga₂O₃(100), and its [1 1 0] direction along the semiconductor's [0 1 0]. The semiconductor has r²SCAN's own lattice, and the contact is strained to fit it, by +4.2% along that direction and −0.4% across it. This orientation was picked because it fits a small cell, and needn't be the one in which a real film grows. The oxide ends in its (100)B cleavage, between layers of GaO₆ octahedra. The β-Ga₂O₃ ends in a plane of 4 O and 2 Ga. The next plane has 4 Au, and the one over it 4 Au. The two crystals' nearest atoms are 2.77 Å apart. The slab has 22 Å of the semiconductor under 14 Å of the contact. The contact's far face is held on the strained crystal's sites, and is bare. The semiconductor's far face is bare too. The learned potential PET-MAD searched over where the contact begins and how the two lie, with single atoms of Au added or removed, and r²SCAN relaxed 8 of its lowest structures. The lowest of those was taken. Short anneals with that potential then found no lower arrangement of the same atoms. The search may have missed a lower structure, and kept only abrupt ones, so any mixing or further reaction of the two crystals is left out. The structure wasn't compared with a measured one.", "definitions": "The segregation energy is that of the cell with N on the lowest site found at the interface, less that with it on the lowest found in one side's interior, both in place of O. It is negative where the dopant prefers the interface, which reaches from about 5.6 Å under the boundary to 4.4 Å over it. The boundary is the height at which β-Ga₂O₃, below, meets Au. The energies in sites count from that lowest site at the interface. Every cell is neutral and has one dopant, so in an interior too the dopants form a sheet. Its carriers can pass to the other side, 1 to 2 nm away, so that reference isn't a bulk crystal's at a set Fermi level. The shift is the doped cell's barrier for electrons less the clean cell's, from the electrostatic potential at the deep atoms of each side, so that it includes any band bending in the first 1 to 2 nm. The barrier for holes changes by as much the other way. A barrier lies between the Fermi level and a band edge of bulk β-Ga₂O₃, and is negative where the Fermi level is in that band. It wasn't tried in place of Ga or Au or as an interstitial, where it may lie lower.", "dopant_density_in_1e14_per_cm2": 2.83, "segregation_energy_eV": {"from the interior of β-Ga₂O₃": {"r2SCAN": -1.47, "HSE06": -1.49}}, "electron_barrier_shift_eV": {"r2SCAN": 0.5, "HSE06": 0.68}, "lowest_site_at_the_interface": {"relaxed_in": "r2SCAN", "place": "the first atomic layer of β-Ga₂O₃", "sort": "in place of O", "height_over_the_boundary_A": -1.2, "neighbours": "3 Ga at 1.91 to 1.98 Å and 1 Au at 2.19 Å", "replaces_atom": 68}, "barriers_eV": {"r2SCAN": {"clean": {"for electrons": 0.17, "for holes": 2.86}, "doped": {"for electrons": 0.67, "for holes": 2.36}}, "HSE06": {"clean": {"for electrons": 0.49, "for holes": 3.69}, "doped": {"for electrons": 1.17, "for holes": 3.01}}}, "at_a_lower_density_in_r2SCAN": {"dopant_density_in_1e14_per_cm2": 0.94, "segregation_energy_eV": {"from the interior of β-Ga₂O₃": -1.38}, "electron_barrier_shift_eV": 0.2, "neighbours_at_the_interface": "3 Ga at 1.90 to 1.98 Å and 1 Au at 2.21 Å"}, "sites": [{"relaxed_in": "r2SCAN", "place": "the interior of β-Ga₂O₃", "sort": "in place of O", "height_over_the_boundary_A": -9.3, "neighbours": "3 Ga at 1.86 to 1.94 Å", "replaces_atom": 50, "moment_muB": {"r2SCAN": 0.8}, "counts_as_the_interface": false, "energy_eV": {"r2SCAN": 1.47, "HSE06": 1.49}, "raises_the_upper_ends_levels_against_the_lowers_by_eV": {"r2SCAN": -0.81}}, {"relaxed_in": "r2SCAN", "place": "the sixth atomic layer of β-Ga₂O₃", "sort": "in place of O", "height_over_the_boundary_A": -7.2, "neighbours": "4 Ga at 1.88 to 2.01 Å", "replaces_atom": 49, "counts_as_the_interface": false, "energy_eV": {"r2SCAN": 1.59}, "raises_the_upper_ends_levels_against_the_lowers_by_eV": {"r2SCAN": -2.68}}, {"relaxed_in": "r2SCAN", "place": "the fifth atomic layer of β-Ga₂O₃", "sort": "in place of O", "height_over_the_boundary_A": -5.4, "neighbours": "4 Ga at 1.84 to 2.00 Å", "replaces_atom": 64, "counts_as_the_interface": true, "energy_eV": {"r2SCAN": 1.29, "HSE06": 1.31}, "electron_barrier_shift_eV": {"r2SCAN": 2.61, "HSE06": 3.27}}, {"relaxed_in": "r2SCAN", "place": "the first atomic layer of β-Ga₂O₃", "sort": "in place of O", "height_over_the_boundary_A": -1.2, "neighbours": "3 Ga at 1.91 to 1.98 Å and 1 Au at 2.19 Å", "replaces_atom": 68, "counts_as_the_interface": true, "energy_eV": {"r2SCAN": 0.0, "HSE06": 0.0}, "electron_barrier_shift_eV": {"r2SCAN": 0.5, "HSE06": 0.68}}], "change_in_an_electrons_potential_energy": {"about": "In r²SCAN, with the dopant on that lowest site: the median over the other atoms in slices of 4 Å, against the deep atoms of β-Ga₂O₃.", "height_over_the_boundary_A": [-22, -18, -14, -10, -6, -2, 2, 6, 10, 14], "eV": [0.0, 0.0, 0.0, 0.0, 0.01, 0.07, -0.5, -0.5, -0.5, -0.5]}, "structures": {"about": "Cartesian positions in Å, both relaxed in r²SCAN. The doped one has the lowest site at the interface, and began from PET-MAD's relaxed structure. Atoms count from 1.", "cell": [[-6.0771, 0.0, 0.0], [-3.0385, -5.8078, 0.0], [0.0, 0.0, 51.5767]], "boundary_z": 29.75, "held_atoms": [1, 2, 3, 4, 5, 15, 21, 22, 23, 24, 25, 35, 99, 100, 103, 104, 107, 108, 111, 112], "clean": ["Ga -4.551 -5.758 7.304", "Ga -3.031 -2.862 6.695", "O -4.551 -1.605 6.446", "O -4.551 -4.112 6.426", "O -3.031 -5.745 8.366", "Ga -1.512 -2.852 9.606", "Ga -6.070 -1.423 13.321", "Ga -6.070 -0.034 10.320", "Ga -7.589 -4.256 12.531", "O -4.551 -1.232 10.441", "O -3.031 -3.035 12.441", "O -7.589 -4.463 10.524", "O -3.031 -5.638 12.351", "O -4.551 -1.383 14.358", "O -3.031 -2.885 8.588", "Ga -6.070 -4.334 15.493", "Ga -4.551 -1.515 16.293", "O -3.031 -2.723 16.366", "O -3.031 -0.115 16.470", "O -7.589 -4.374 14.460", "Ga -7.589 -5.758 7.304", "Ga -6.070 -2.861 6.695", "O -1.512 -1.605 6.446", "O -7.589 -4.112 6.426", "O -6.070 -5.745 8.366", "Ga -4.550 -2.852 9.606", "Ga -3.031 -1.423 13.321", "Ga -3.031 -0.034 10.319", "Ga -4.551 -4.256 12.531", "O -1.512 -1.232 10.441", "O -6.070 -3.035 12.441", "O -4.551 -4.463 10.524", "O -6.070 -5.638 12.351", "O -1.512 -1.383 14.358", "O -6.070 -2.885 8.588", "Ga -3.031 -4.334 15.493", "Ga -1.512 -1.515 16.293", "O -6.070 -2.723 16.366", "O -6.070 -0.115 16.470", "O -4.551 -4.374 14.460", "Ga -4.551 -2.887 19.275", "Ga -6.070 -5.708 18.473", "O -7.589 -4.498 18.401", "O -4.551 -1.300 18.295", "O -3.032 -2.847 20.308", "Ga -4.551 -5.799 21.443", "Ga -3.032 -2.970 22.239", "O -7.589 -4.187 22.322", "O -1.512 -1.582 22.418", "O -3.032 -0.032 20.407", "Ga -1.512 -2.887 19.275", "Ga -3.032 -5.708 18.473", "O -4.551 -4.498 18.401", "O -1.512 -1.300 18.296", "O -6.070 -2.847 20.308", "Ga -7.589 -5.799 21.443", "Ga -6.070 -2.970 22.239", "O -4.551 -4.187 22.322", "O -4.551 -1.582 22.418", "O -6.070 -0.032 20.407", "Ga -3.031 -4.364 25.184", "Ga -1.512 -1.374 24.440", "O -3.032 -0.173 24.335", "O -3.032 -2.760 24.247", "O -7.589 -4.332 26.208", "Ga -6.070 -1.461 27.446", "Ga -7.590 -4.358 28.115", "O -6.070 -5.621 28.319", "O -6.070 -3.098 28.342", "O -1.513 -1.475 26.392", "Au -7.518 -4.353 33.089", "Au -9.039 -5.806 35.085", "Au -1.443 -1.451 37.083", "Au -4.479 -1.449 33.080", "Au -6.000 -2.901 35.086", "Au -7.520 -4.355 37.087", "Au -9.034 -5.802 31.125", "Au -5.995 -2.901 31.126", "Ga -6.070 -4.364 25.184", "Ga -4.551 -1.374 24.440", "O -6.070 -0.173 24.335", "O -6.070 -2.760 24.247", "O -4.551 -4.332 26.208", "Ga -3.032 -1.461 27.446", "Ga -4.551 -4.358 28.115", "O -3.032 -5.621 28.319", "O -3.032 -3.098 28.342", "O -4.551 -1.475 26.392", "Au -4.480 -4.353 33.089", "Au -6.000 -5.806 35.085", "Au -4.481 -1.451 37.083", "Au -1.441 -1.449 33.080", "Au -2.962 -2.901 35.086", "Au -4.481 -4.355 37.087", "Au -5.995 -5.802 31.125", "Au -2.957 -2.901 31.126", "Au -2.962 -0.001 39.084", "Au -4.481 -1.453 41.087", "Au -6.002 -2.907 43.080", "Au -7.528 -4.367 45.077", "Au -6.000 -0.001 39.084", "Au -1.443 -1.453 41.087", "Au -2.963 -2.907 43.080", "Au -4.490 -4.367 45.077", "Au -6.000 -2.902 39.085", "Au -7.520 -4.357 41.084", "Au -6.002 -0.003 43.080", "Au -1.451 -1.464 45.077", "Au -2.962 -2.902 39.085", "Au -4.481 -4.357 41.084", "Au -2.963 -0.003 43.080", "Au -4.490 -1.464 45.077"], "doped": ["Ga -4.551 -5.758 7.562", "Ga -3.031 -2.862 6.953", "O -4.551 -1.605 6.704", "O -4.551 -4.112 6.684", "O -3.031 -5.745 8.624", "Ga -1.512 -2.851 9.863", "Ga -6.066 -1.423 13.572", "Ga -6.069 -0.033 10.575", "Ga -7.586 -4.255 12.784", "O -4.550 -1.231 10.698", "O -3.028 -3.034 12.692", "O -7.588 -4.464 10.778", "O -3.029 -5.635 12.606", "O -4.547 -1.384 14.608", "O -3.031 -2.885 8.846", "Ga -6.066 -4.332 15.745", "Ga -4.546 -1.512 16.543", "O -3.027 -2.721 16.618", "O -3.026 -0.114 16.719", "O -7.585 -4.371 14.713", "Ga -7.589 -5.758 7.562", "Ga -6.070 -2.861 6.953", "O -1.512 -1.605 6.704", "O -7.589 -4.112 6.684", "O -6.070 -5.745 8.624", "Ga -4.550 -2.851 9.863", "Ga -3.028 -1.423 13.572", "Ga -3.030 -0.033 10.575", "Ga -4.548 -4.255 12.784", "O -1.511 -1.231 10.698", "O -6.067 -3.034 12.692", "O -4.549 -4.464 10.778", "O -6.067 -5.635 12.606", "O -1.508 -1.384 14.608", "O -6.070 -2.885 8.846", "Ga -3.027 -4.332 15.745", "Ga -1.507 -1.512 16.543", "O -6.065 -2.721 16.618", "O -6.065 -0.114 16.719", "O -4.547 -4.371 14.713", "Ga -4.543 -2.885 19.523", "Ga -6.063 -5.706 18.722", "O -7.582 -4.497 18.649", "O -4.544 -1.296 18.546", "O -3.023 -2.845 20.556", "Ga -4.543 -5.796 21.693", "Ga -3.022 -2.967 22.487", "O -7.579 -4.184 22.571", "O -1.500 -1.579 22.667", "O -3.023 -0.029 20.657", "Ga -1.504 -2.885 19.523", "Ga -3.024 -5.706 18.723", "O -4.543 -4.497 18.649", "O -1.506 -1.296 18.546", "O -6.062 -2.845 20.555", "Ga -7.580 -5.796 21.693", "Ga -6.061 -2.963 22.486", "O -4.542 -4.184 22.571", "O -4.543 -1.580 22.667", "O -6.062 -0.028 20.657", "Ga -3.017 -4.354 25.441", "Ga -1.505 -1.372 24.693", "O -3.019 -0.167 24.565", "O -3.019 -2.759 24.492", "O -7.567 -4.331 26.458", "Ga -6.056 -1.449 27.649", "Ga -7.552 -4.394 28.362", "N -6.054 -5.619 28.760", "O -6.055 -3.027 28.617", "O -1.522 -1.479 26.639", "Au -7.498 -4.384 33.067", "Au -9.060 -5.810 35.073", "Au -1.455 -1.455 37.076", "Au -4.466 -1.444 33.069", "Au -6.022 -2.892 35.067", "Au -7.534 -4.360 37.077", "Au -9.062 -5.827 31.159", "Au -6.027 -2.858 31.140", "Ga -6.056 -4.363 25.417", "Ga -4.534 -1.372 24.693", "O -6.057 -0.171 24.602", "O -6.058 -2.754 24.496", "O -4.545 -4.331 26.456", "Ga -3.017 -1.433 27.760", "Ga -4.558 -4.394 28.360", "O -3.016 -5.643 28.567", "O -3.017 -3.134 28.599", "O -4.512 -1.479 26.640", "Au -4.553 -4.380 33.063", "Au -6.020 -5.812 35.090", "Au -4.499 -1.455 37.076", "Au -1.510 -1.441 33.069", "Au -2.980 -2.924 35.077", "Au -4.496 -4.358 37.076", "Au -6.019 -5.899 30.933", "Au -2.982 -2.980 31.160", "Au -2.971 -0.003 39.075", "Au -4.483 -1.455 41.081", "Au -6.002 -2.907 43.080", "Au -7.528 -4.367 45.077", "Au -6.011 -0.002 39.087", "Au -1.451 -1.455 41.083", "Au -2.963 -2.907 43.080", "Au -4.490 -4.367 45.077", "Au -6.010 -2.903 39.079", "Au -7.521 -4.358 41.082", "Au -6.002 -0.003 43.080", "Au -1.451 -1.464 45.077", "Au -2.972 -2.910 39.077", "Au -4.488 -4.357 41.081", "Au -2.963 -0.003 43.080", "Au -4.490 -1.464 45.077"]}, "run_times": ["r²SCAN relaxation in our DFT code, 27 runs (112 atoms): 188 to 946 s each on 16 vCPUs (AMD EPYC).", "search of the dopant's sites with the learned potential PET-MAD (112 atoms): 230 s on 16 vCPUs (AMD EPYC).", "r²SCAN single point in our DFT code, 16 runs (112 atoms): 72 to 680 s each on 16 vCPUs (AMD EPYC).", "r²SCAN single point in our DFT code, 3 runs (112 to 336 atoms): 210 to 658 s each on 32 vCPUs (AMD EPYC).", "HSE06 single point in our DFT code, 7 runs (112 atoms): 157 to 390 s each on 32 vCPUs (AMD EPYC).", "HSE06 single point in our DFT code, 2 runs (112 atoms): 683 to 714 s each on 60 vCPUs (Intel Xeon).", "r²SCAN relaxation in our DFT code, 3 runs (336 atoms): 497 to 3,267 s each on 32 vCPUs (AMD EPYC).", "r²SCAN single point in our DFT code (336 atoms): 1,101 s on 60 vCPUs (Intel Xeon).", "r²SCAN band edges of a bulk crystal in our DFT code, 2 runs (10 atoms): 10 to 37 s each on 16 vCPUs (AMD EPYC).", "HSE06 band edges of a bulk crystal in our DFT code (10 atoms): 34 s on 16 vCPUs (AMD EPYC)."]}